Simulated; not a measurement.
{"formula": "Ba5BiAt5", "space_group": "C2/m", "property": "electric field gradients and quadrupole couplings", "method": {"name": "r²SCAN+rVV10", "program": "dft", "known_error": "In our tests on 74 crystals, 83 quadrupole couplings of various elements lay typically 10% from the measured ones, and within 25% four times in five, though small ones can be far off."}, "notes": ["The gradients are for atoms at rest. Vzz is the tensor's principal value of largest size. A coupling is the size of eQVzz/h, for the isotope's tabulated quadrupole moment Q (Stone, IAEA, INDC(NDS)-0833, 2021, and for Bi arXiv:2503.19488). A site's number counts its element's sites in the structure's order. The gradients are calculated with harder PAW data than usual, which can change the gradients at elements other than Bi by about a tenth.", "Spin–orbit coupling is left out, which can move the gradients at and beside Bi and At. In our tests it moved some heavy elements' by next to nothing, and Bi's in Bi₂Se₃ by over half.", "The remaining notes are on the crystal's structure and ground state.", "Nearly all the compounds of At from which the hull is built are copies of like elements' compounds, so a missing competing phase is likelier than usual.", "Spin–orbit coupling, left out unless a result names it, is strong in At. In our r²SCAN tests it raised four astatides' formation energies by 0.2 eV per At atom, lowered KAtF₄'s by as much, and narrowed the astatides' gaps by up to 0.9 eV."], "caution": "Some of these results are doubtful; see the notes after them.", "structure": {"cell": {"a": 15.684, "b": 7.093, "c": 10.089, "beta": 108.84}, "sites": [["Ba", "2a", 0, 0, 0], ["Ba", "4i", 0.3336, 0, 0.1526], ["Ba", "4i", 0.3421, 0, 0.6806], ["Bi", "2b", 0, 0.5, 0], ["At", "2d", 0, 0.5, 0.5], ["At", "4i", 0.1562, 0, 0.8085], ["At", "4i", 0.1654, 0, 0.3442]], "relaxed_in": "r²SCAN+rVV10", "starting_structure": "a guess, made by putting other elements into another crystal's structure, with its cell estimated from like compounds, by learned potentials and a fit to DFT's volumes"}, "values": {"sites": {"Ba1": {"Vzz_1e21_V_per_m2": -11.8, "asymmetry": 0.15, "isotope": "137Ba", "quadrupole_coupling_size_MHz": 67.6, "highest_NQR_line_MHz": 33.9}, "Ba2": {"Vzz_1e21_V_per_m2": -5.49, "asymmetry": 0.2, "isotope": "137Ba", "quadrupole_coupling_size_MHz": 31.3, "highest_NQR_line_MHz": 15.8}, "Ba3": {"Vzz_1e21_V_per_m2": -5.79, "asymmetry": 0.28, "isotope": "137Ba", "quadrupole_coupling_size_MHz": 33.1, "highest_NQR_line_MHz": 16.8}, "Bi": {"Vzz_1e21_V_per_m2": 10.8, "asymmetry": 0.86, "Vzz_axis": "along b (towards a neighbouring Ba)", "isotope": "209Bi", "quadrupole_coupling_size_MHz": 110, "highest_NQR_line_MHz": 17.2}, "At1": {"Vzz_1e21_V_per_m2": -24.6, "asymmetry": 0.3}, "At2": {"Vzz_1e21_V_per_m2": -5.95, "asymmetry": 0.61}, "At3": {"Vzz_1e21_V_per_m2": -6.41, "asymmetry": 0.14}}}, "ground_state": {"method": "r²SCAN+rVV10", "program": "dft", "energy_above_hull_meV_per_atom": 23, "magnetic_order": "none"}, "notes_on_the_results": {"notes": ["By Löwdin's projections, Bi's p orbital along the axis of Vzz holds 1.30 electrons, and the two across it 1.32 each on average. These counts move charge from anions to cations, so they compare only between sites with like neighbours, and to about 0.03 electron. In our tests an imbalance of under 0.2 electron followed the gradient poorly.", "At Ba1, Ba2, Ba3, At1, At2 and At3, a coarser mesh of k-points may change the gradient by up to a quarter, or by 0.04 × 10²¹ V/m² where it is small.", "Where the asymmetry is near 1, Vzz's sign and axis say little."]}, "run_times": {"this_property": ["r²SCAN+rVV10 single point with electric field gradients, 2 runs (11 atoms, 800 eV cutoff): 62 s (420 k-points) and 97 s (200 k-points) on 16 vCPUs.", "r²SCAN+rVV10 single point (11 atoms, 200 k-points): 88 s on 16 vCPUs (Intel Xeon).", "Together these used 66 vCPU-minutes."]}}